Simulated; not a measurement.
{"formula": "CrNiPt", "space_group": "Imm2", "property": "electric field gradients and quadrupole couplings", "method": {"name": "r²SCAN", "program": "our DFT code", "known_error": "These runs use our DFT code's usual PAW data, as the ground state did."}, "notes": ["The gradients are for atoms at rest. Vzz is the tensor's principal value of largest size. A coupling is the size of eQVzz/h, for the isotope's tabulated quadrupole moment Q (Stone, IAEA, INDC(NDS)-0833, 2021).", "Spin–orbit coupling is left out, which can move the gradients at and beside Pt. In our tests it moved some heavy elements' by next to nothing, and Bi's in Bi₂Se₃ by over half.", "We haven't compared a gradient at Pt with measurement, so the known error doesn't cover it.", "The gradients are those of the magnetic state, whose order, uneven filling of the orbitals or slight distortion can give a site a gradient or an asymmetry that the structure's symmetry forbids. Where it makes a site's atoms differ, the largest is given. An NQR line leaves out the hyperfine field of that order, which would split it.", "The remaining notes are on the crystal's structure and ground state.", "r²SCAN puts the magnetic metals Cr, Fe and Co too low in energy beside many of their compounds, so one that has been made can seem unstable, most of all where that element is among its competing phases.", "A non-collinear magnetic order, of which none was calculated, may be lower.", "r²SCAN can give a metal moments that are too large, or that the real one lacks, and can choose the wrong order.", "r²SCAN's large moments on Cr made several metals' volumes over 5% too large in our tests."], "caution": "Some of these results are doubtful; see the notes after them.", "structure": {"cell": {"a": 2.686, "b": 3.656, "c": 7.935}, "sites": [["Cr", "2a", 0, 0, 0], ["Ni", "2a", 0, 0, 0.3399], ["Pt", "2a", 0, 0, 0.6722]], "relaxed_in": "r²SCAN", "starting_structure": "a calculated one from the Alexandria database"}, "values": {"sites": {"Cr": {"Vzz_1e21_V_per_m2": -0.63, "asymmetry": 0.29, "isotope": "53Cr", "quadrupole_coupling_size_MHz": 2.27, "highest_NQR_line_MHz": 1.15}, "Ni": {"Vzz_1e21_V_per_m2": 1.28, "asymmetry": 0.84, "isotope": "61Ni", "quadrupole_coupling_size_MHz": 5.01, "highest_NQR_line_MHz": 2.78}, "Pt": {"Vzz_1e21_V_per_m2": -7.88, "asymmetry": 0.64, "Vzz_axis": "towards a neighbouring Pt"}}}, "ground_state": {"method": "r²SCAN", "program": "our DFT code", "energy_above_hull_meV_per_atom": 104, "magnetic_order": "antiferromagnetic"}, "notes_on_the_results": {"notes": ["By Löwdin's projections in our DFT code, Pt's d orbitals hold 8.97 electrons, and dxy + dx²−y² − (dxz + dyz)/2 − dz² is +0.04, with z along the axis of Vzz. These counts move charge from anions to cations, so they compare only between sites with like neighbours, and to about 0.03 electron. A positive imbalance makes Vzz more positive, but uneven p orbitals, which aren't counted, often outweigh it.", "The gradient at Pt is what is left of large parts that cancel.", "The gradient at Ni is less sure than the known error says. In our repeats of gradients over 0.3 × 10²¹ V/m² that passed our other checks, our DFT code's and VASP's sizes differed by over a quarter at 17 of 48 sites of Ni, against 4% of the sites of most other elements.", "At Cr and Ni, a coarser mesh of k-points may change the gradient by up to a quarter, or by 0.04 × 10²¹ V/m² where it is small.", "Where the asymmetry is near 1, Vzz's sign and axis say little.", "The remaining notes are on the crystal's structure and ground state.", "In its magnetic order, a distortion strains the crystal by up to 0.3%, which is averaged out in the structure that is given."]}, "run_times": {"this_property": ["Our DFT code, r²SCAN single point with electric field gradients (6 atoms, 5,408 k-points, spin-polarised): 2.6 min on 16 vCPUs (Intel Xeon).", "Our DFT code, r²SCAN single point with electric field gradients on a coarser k-mesh as a check (6 atoms, 2,304 k-points, spin-polarised): 37 s on 16 vCPUs (Intel Xeon).", "Our DFT code, r²SCAN single point (6 atoms, 1,323 k-points, spin-polarised): 41 s on 16 vCPUs (AMD EPYC).", "Together these used 63 vCPU-minutes."]}}